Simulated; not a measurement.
{"material": "amorphous Co₄₇B₂₇Fe₁₃Hf₁₃", "nominal_atomic_percent": {"B": 27.0, "Co": 47.0, "Fe": 13.0, "Hf": 13.0}, "how_its_cells_were_made": "The learned potential PET-OMat-S 1.0 cooled 4 melts of about 100 atoms (starting temperature 3600 to 4000 K) at 99 to 110 K/ps, with its pressure corrected to DFT's, to 45% of their starting temperature, and then to 300 K in a few ps. VASP, in r²SCAN at one k-point, with collinear spin from a ferromagnetic start, then relaxed each glass's atoms and volume at 0 K. So fast a quench leaves more disorder than a real glass has, and the composition may really crystallise or unmix.", "cell": "Number 3 of 4. One cell's values scatter about the glass's.", "atoms_in_the_cell": {"B": 27, "Co": 47, "Fe": 13, "Hf": 13}, "structure": {"method": "A learned potential's quench, relaxed in r²SCAN by VASP.", "cubic_cell_side_angstrom": 10.231, "positions_angstrom": {"B": [[3.32, 4.21, 4.46], [1.55, 1.19, 5.32], [10.23, 5.01, 9.34], [4.06, 1.15, 1.23], [2.31, 5.95, 1.94], [9.84, 4.63, 0.97], [6.38, 5.54, 4.56], [3.68, 3.71, 8.0], [4.88, 5.18, 7.29], [3.45, 7.31, 5.21], [2.83, 7.64, 8.29], [7.11, 5.13, 3.05], [9.65, 8.97, 7.99], [5.72, 8.57, 7.03], [8.09, 3.48, 5.98], [2.89, 2.07, 8.53], [9.7, 4.19, 5.75], [5.25, 3.72, 1.09], [2.9, 1.68, 2.41], [8.08, 7.1, 0.47], [0.86, 4.07, 6.8], [7.84, 3.4, 9.23], [1.56, 7.39, 2.56], [2.75, 9.13, 9.38], [6.91, 1.81, 3.49], [4.81, 7.0, 0.33], [8.31, 6.59, 6.56]], "Co": [[0.55, 5.21, 2.72], [3.68, 3.27, 10.0], [4.58, 5.61, 5.23], [3.99, 5.31, 1.01], [6.41, 8.09, 0.71], [3.74, 5.66, 8.9], [6.16, 0.37, 6.65], [2.33, 6.05, 4.14], [2.35, 2.41, 6.67], [4.55, 8.25, 9.06], [7.76, 8.48, 7.36], [4.89, 2.0, 8.11], [6.72, 4.81, 6.57], [6.91, 3.59, 4.28], [9.08, 4.3, 7.73], [1.86, 7.57, 6.47], [3.83, 10.22, 3.03], [8.82, 9.0, 9.84], [0.18, 5.96, 6.25], [0.96, 9.99, 6.65], [8.7, 0.97, 3.03], [1.46, 3.54, 8.58], [1.65, 4.67, 0.42], [0.16, 2.99, 2.06], [5.72, 1.9, 0.21], [8.42, 5.48, 4.79], [9.83, 0.31, 4.86], [3.09, 2.08, 4.34], [4.27, 7.17, 6.98], [1.86, 2.11, 0.66], [8.63, 5.87, 2.11], [4.78, 8.85, 5.06], [5.43, 0.82, 4.53], [6.85, 7.16, 3.28], [6.46, 7.04, 5.84], [8.33, 5.14, 9.97], [8.69, 0.39, 7.34], [9.69, 0.85, 1.01], [2.75, 7.29, 0.31], [1.48, 6.01, 8.4], [1.07, 8.39, 8.78], [5.03, 2.3, 2.68], [3.59, 0.63, 9.64], [9.35, 6.82, 8.32], [9.79, 8.25, 6.07], [1.07, 1.18, 3.21], [7.24, 2.43, 7.61]], "Fe": [[1.26, 3.69, 4.71], [10.09, 7.03, 4.11], [9.82, 3.01, 9.91], [2.7, 5.03, 6.56], [9.24, 3.06, 4.09], [7.76, 1.52, 5.37], [6.37, 5.69, 1.12], [8.19, 1.35, 9.56], [4.26, 9.19, 0.92], [10.0, 2.19, 6.57], [5.03, 4.64, 3.06], [5.9, 4.05, 9.2], [2.7, 3.8, 2.49]], "Hf": [[1.75, 9.67, 1.32], [0.24, 6.92, 0.51], [4.97, 3.0, 5.83], [6.41, 0.04, 2.02], [6.31, 9.95, 9.07], [6.6, 6.65, 8.57], [7.63, 3.18, 1.57], [7.51, 9.07, 4.93], [1.89, 9.03, 4.37], [9.0, 8.69, 2.28], [4.27, 7.41, 2.81], [0.81, 0.75, 8.87], [3.53, 10.08, 7.02]]}}, "density": {"method": "The volume that VASP's r²SCAN gave after the learned potential's quench.", "known_error": "Against 31 measured amorphous metals it was 3% high on average, and its root-mean-square error in a change was 9%.", "g_per_cm3": 9.47}}